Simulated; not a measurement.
{"formula": "Y2GeI2", "space_group": "R-3m", "property": "electric field gradients and quadrupole couplings", "method": {"name": "r²SCAN+rVV10", "program": "dft", "known_error": "In our tests on 74 crystals, 83 quadrupole couplings of various elements lay typically 10% from the measured ones, and within 25% four times in five, though small ones can be far off."}, "notes": ["The gradients are for atoms at rest. Vzz is the tensor's principal value of largest size. A coupling is the size of eQVzz/h, for the isotope's tabulated quadrupole moment Q (Stone, IAEA, INDC(NDS)-0833, 2021).", "Spin–orbit coupling is left out, which can move the gradients at and beside I. In our tests it moved some heavy elements' by next to nothing, and Bi's in Bi₂Se₃ by over half.", "The remaining notes are on the crystal's structure and ground state.", "With spin–orbit coupling a gap in r²SCAN+rVV10 is usually too narrow, so it needn't be nearer the real one than the gap without."], "caution": "The crystal's structure or ground state is in some doubt; see the notes after the results.", "values": {"sites": {"Y": {"Vzz_1e21_V_per_m2": 0.197, "asymmetry": 0.0}, "Ge": {"Vzz_1e21_V_per_m2": 0.25, "asymmetry": 0.0, "isotope": "73Ge", "quadrupole_coupling_size_MHz": 1.19, "highest_NQR_line_MHz": 0.198}, "I": {"Vzz_1e21_V_per_m2": 1.17, "asymmetry": 0.0, "Vzz_axis": "along c", "isotope": "127I", "quadrupole_coupling_size_MHz": 19.5, "highest_NQR_line_MHz": 5.85}}}, "structure": {"cell": {"a": 4.215, "c": 31.629}, "sites": [["Y", "6c", 0, 0, 0.3824], ["Ge", "3a", 0, 0, 0], ["I", "6c", 0, 0, 0.221]], "relaxed_in": "r²SCAN+rVV10", "starting_structure": "a calculated one from the Materials Project"}, "ground_state": {"method": "r²SCAN+rVV10", "program": "dft", "energy_above_hull_meV_per_atom": 0, "magnetic_order": "none"}, "notes_on_the_results": {"notes": ["By Löwdin's projections, I's p orbital along the axis of Vzz holds 1.76 electrons, and the two across it 1.77 each on average. These counts move charge from anions to cations, so they compare only between sites with like neighbours, and to about 0.03 electron. In our tests an imbalance of under 0.2 electron followed the gradient poorly.", "The remaining notes are on the crystal's structure and ground state.", "In r²SCAN+rVV10, a gap as narrow as this crystal's is often half the real one, or less."]}, "run_times": {"this_property": ["r²SCAN+rVV10 single point with electric field gradients (5 atoms, 338 k-points): 16 s on 4 vCPUs (Intel Xeon).", "r²SCAN+rVV10 single point (5 atoms, 338 k-points): 21 s on 4 vCPUs (Intel Xeon).", "Together these used 2.5 vCPU-minutes."]}}